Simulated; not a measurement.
{"title": "On amorphous Al₂O₃ with 7.2 F per nm², one Al atom takes 1 NMe₂ in exchange for the surface's halide", "sort": "ligand exchange", "process": "A model of a step in thermal atomic layer etching. Materials and reagents are varied systematically, so this pair needn't be a known or workable etch.", "surface": "amorphous Al₂O₃ with 7.2 F per nm². The reacting atom is one of the top Al atoms, chosen for its bonds to F. It starts with 2 O and 2 F as neighbours, of which 1 F is terminal.", "notation": "Each energy is that of its equation's right side less the left, so it's negative where energy is released. What isn't in square brackets is a gas. NMe₂ is dimethylamide.", "series": [{"series": "On fluorides and fluorinated surfaces, a metal atom takes 1 NMe₂ in exchange for the surface's halide", "what_changes": "the surface", "here": "amorphous Al₂O₃ with 7.2 F per nm²"}, {"series": "On surfaces of Al₂O₃ that end in a halide, a metal atom takes 1 NMe₂ in exchange for the surface's halide", "what_changes": "the face or the site", "here": "amorphous Al₂O₃ with 7.2 F per nm²"}, {"series": "On amorphous Al₂O₃ with 7.2 F per nm², one Al atom takes 1 of an anionic ligand in exchange for the surface's halide", "what_changes": "the ligand", "here": "NMe₂"}, {"series": "On amorphous Al₂O₃ with 7.2 F per nm², one Al atom takes one NMe₂ after another", "what_changes": "their number", "here": 1}], "method": {"slab": "The slab was cut from a glass that the learned potential PET-MAD-S 1.6 quenched from the melt, and that r²SCAN+rVV10 relaxed to zero stress. Its lower part is held, and carries three split water molecules. That potential placed the water, and annealed the slab, and r²SCAN+rVV10 then chose among several forms. The top's F atoms took the places of the hydroxyls from four split water molecules. A search with that potential then led to a lower form of its top, which DFT confirmed and relaxed. For this record DFT relaxed all but the 52 held atoms of the slab's 103 (Al₃₆H₆O₅₃F₈), in a periodic cell of 10.36 by 10.70 Å at 90° (1.11 nm²) that is 30 Å high.", "dft": "Plane-wave PAW DFT in our DFT code, with a cutoff of 570 eV (around which the plane waves fade out), the Γ point alone, Gaussian smearing of 0.02 eV and a dipole correction. Each gas is one molecule in a box, at the same cutoff. Structures were converged on r²SCAN+rVV10's own forces, to 0.03 eV/Å unless a doubt says otherwise, by our optimiser, in which a learned potential only chooses the next point. Each energy is then a single point with a search for lower electronic states, magnetic ones included. The values in HSE06-D3(BJ), rev-vdW-DF2, RPBE and ωB97M-V are such single points on r²SCAN+rVV10's structures, and not those methods' own minima or saddles. RPBE has no dispersion term, so can put a state that dispersion binds, as it does a large adsorbed molecule, far too high.", "search": "Each changed surface was searched with the potential PET-MAD-S 1.6, learned from r²SCAN without spin, with D3(BJ) added, in 144 to 576 relaxations from random starts, short hot dynamics, ligands placed anew and hops of anions. Only forms in which every ligand is whole and bonded to the reacting atom, and no other metal atom has moved by over 1.6 Å, were counted. Those counts include a deeper search, from new starts and with more moves of anions, for the surface without its Al atom and 3 F. More starts were then made from these states' forms and their relatives' (with other ligands, or more or fewer, on this slab or a like one), and most were first relaxed and ranked with a second learned potential. Such a start led DFT to the given form of [the surface with 1 NMe₂ on its Al atom and 1 F fewer]. This record's counts and times leave out that ranking, and the starts that weren't kept. Molecules' shapes and spins were searched with the learned potential OrbMol-v2. DFT relaxed the lowest one or few of each, and its own lowest is given. A lower form may exist."}, "known_errors": ["This sort missed our check against the temperatures at which chlorosilanes and TiCl₄ begin to etch fluoride powders, which tests only an order. Over 17 cases, the energy of an atom's whole removal from one flat face in r²SCAN+rVV10 put 28 of 38 like pairs (74%) in the measured order, where the mark was 75% and chance gives 50%. Those cases rest on seven slabs, and no other ligand or sort of surface was tested.", "A search with twice the effort and another seed led DFT to a form of one of the changed surfaces over 0.1 eV lower in 11 of 46 repeated cases (by up to 1.33 eV). Those repeats were made without any deeper search. On halides, slabs with 1.5 to 2.1 times the atoms changed 12 cases' energies by 0.076 eV on average (2.1% of their mean size), and by at most 0.22. VASP, on the same structures and where it found the same total moments, changed 26 cases' energies by 0.035 eV on average (1.3% of their mean size), and by at most 0.18. A finer k-mesh changed 24 cases' energies by 0.007 eV on average (0.2% of their mean size), and by at most 0.08.", "With two or more ligands on the atom, one search alone can miss a far lower form. ", "Molecules and crystals passed our check of the changes between like cases, against measured or tabulated enthalpies, which include the vibrations that these energies lack. r²SCAN+rVV10's mean errors, with their shares of the enthalpies' mean size, were 0.17 eV (5%) for 19 sublimations of halides, 0.10 eV (9%) for 13 gaseous dimers and adducts, 0.31 eV (33%) for 9 gas reactions that each exchange two to four F for Cl (half of it from InF₃ alone) and 0.33 eV (35%) for 4 reactions that form gaseous acetylacetonates. In the first two groups its values mostly lie above the enthalpies. On r²SCAN+rVV10's structures the four shares were 4, 8, 50 and 52% in HSE06-D3(BJ); 11, 10, 39 and 46% in rev-vdW-DF2; 43, 42, 41 and 53% in RPBE; 4, 5, 35 and 24% in ωB97M-V.", "Energies are electronic ones, extrapolated to no smearing, with no zero-point, thermal or entropy terms and no spin–orbit coupling. They hold for this slab and coverage, and the slab's size wasn't varied for this case.", "These are differences between minima. No barrier was calculated, nor any decomposition of the ligands, and each gas is the one written molecule, though some would condense or form larger ones."], "doubts": ["This is one patch of 1.1 nm² of one glass, whose sites differ from each other and from other patches'."], "values": [{"quantity": "energy to take up the last ligand from its acid", "definition": "[the starting surface] + HNMe₂ → [the surface with 1 NMe₂ on its Al atom and 1 F fewer] + HF", "eV": {"r²SCAN+rVV10": 0.58, "HSE06-D3(BJ)": 0.5, "rev-vdW-DF2": 0.35, "RPBE": 0.59, "ωB97M-V": 0.38}, "agreement": "The 4 methods with dispersion agree on the sign, and span 0.23 eV, or 40% of r²SCAN+rVV10's value. RPBE, without dispersion, has the same sign as r²SCAN+rVV10."}, {"quantity": "energy for the atom to leave with its ligands", "definition": "[the surface with 1 NMe₂ on its Al atom and 1 F fewer] → [the surface without its Al atom and 3 F] + AlF₂(NMe₂)", "eV": {"r²SCAN+rVV10": 3.63, "HSE06-D3(BJ)": 3.55, "rev-vdW-DF2": 3.26, "RPBE": 2.08, "ωB97M-V": 3.64}, "agreement": "The 4 methods with dispersion agree on the sign, and span 0.38 eV, or 10% of r²SCAN+rVV10's value. RPBE, without dispersion, has the same sign as r²SCAN+rVV10."}, {"quantity": "energy for the atom to leave as its plain halide", "definition": "[the starting surface] → [the surface without its Al atom and 3 F] + AlF₃", "eV": {"r²SCAN+rVV10": 3.32, "HSE06-D3(BJ)": 3.21, "rev-vdW-DF2": 2.76, "RPBE": 1.75, "ωB97M-V": 3.16}, "agreement": "The 4 methods with dispersion agree on the sign, and span 0.56 eV, or 17% of r²SCAN+rVV10's value. RPBE, without dispersion, has the same sign as r²SCAN+rVV10."}, {"quantity": "energy of the whole removal from this site", "definition": "[the starting surface] + HNMe₂ → [the surface without its Al atom and 3 F] + AlF₂(NMe₂) + HF", "eV": {"r²SCAN+rVV10": 4.21, "HSE06-D3(BJ)": 4.04, "rev-vdW-DF2": 3.6, "RPBE": 2.67, "ωB97M-V": 4.02}, "agreement": "The 4 methods with dispersion agree on the sign, and span 0.61 eV, or 14% of r²SCAN+rVV10's value. RPBE, without dispersion, has the same sign as r²SCAN+rVV10."}, {"quantity": "dimerisation energy of the product", "definition": "2 AlF₂(NMe₂) → (AlF₂(NMe₂))₂", "eV": {"r²SCAN+rVV10": -3.12, "HSE06-D3(BJ)": -2.99, "rev-vdW-DF2": -2.79, "RPBE": -2.22, "ωB97M-V": -3.02}, "agreement": "The 4 methods with dispersion agree on the sign, and span 0.33 eV, or 11% of r²SCAN+rVV10's value. RPBE, without dispersion, has the same sign as r²SCAN+rVV10."}, {"quantity": "energy to take up the last ligand from another reagent", "definition": "[the starting surface] + Ga(NMe₂)₃ → [the surface with 1 NMe₂ on its Al atom and 1 F fewer] + GaF(NMe₂)₂", "eV": {"r²SCAN+rVV10": -0.15, "HSE06-D3(BJ)": -0.19, "rev-vdW-DF2": -0.35, "RPBE": -0.32, "ωB97M-V": -0.32}, "agreement": "The 4 methods with dispersion agree on the sign, and span 0.20 eV, or 133% of r²SCAN+rVV10's value. RPBE, without dispersion, has the same sign as r²SCAN+rVV10."}, {"quantity": "energy of the whole removal from this site by that reagent", "definition": "[the starting surface] + Ga(NMe₂)₃ → [the surface without its Al atom and 3 F] + AlF₂(NMe₂) + GaF(NMe₂)₂", "eV": {"r²SCAN+rVV10": 3.48, "HSE06-D3(BJ)": 3.36, "rev-vdW-DF2": 2.91, "RPBE": 1.76, "ωB97M-V": 3.32}, "agreement": "The 4 methods with dispersion agree on the sign, and span 0.57 eV, or 16% of r²SCAN+rVV10's value. RPBE, without dispersion, has the same sign as r²SCAN+rVV10."}], "notes": ["With 1 NMe₂, the Al atom has moved 3.0 Å from its site."], "states": {"about": "All of these are r²SCAN+rVV10's, unless a key names another method. An atom's number is its place in the cell, and a bonded neighbour is any atom within about 1.3 times the sum of the covalent radii. A slab's gap and edges are those of the whole thin slab at its k-points, surface states and underside included, so they aren't the material's own. Where a molecule has no bound empty level, its LUMO is a state of its box. The dipole is the whole cell's, and is positive where its positive end is on top. Numbers differ from state to state. Positions are those of the reacting atom, its ligands and their bonded neighbours, or of the atoms around a vacancy, with the vacuum along +z.", "each": [{"state": "the starting surface", "formula": "Al₃₆H₆O₅₃F₈", "bonded_neighbours_Å": {"Al84": "F101 1.64, F100 1.75, O86 1.78, O87 1.80"}, "bonds_that_tie_it_to_the_surface_Å": {"Al84": [1.75, 1.78, 1.8]}, "bader_charges_e": {"Al84": 2.6}, "gap_eV": {"r²SCAN+rVV10": 4.63, "HSE06-D3(BJ)": 5.66}, "band_edges_from_the_vacuum_eV": {"r²SCAN+rVV10": {"highest_filled": -8.27, "lowest_empty": -3.63}, "HSE06-D3(BJ)": {"highest_filled": -9.13, "lowest_empty": -3.47}}, "dipole_e_Å": -1.2, "positions_Å": "Al84 7.92 0.13 15.73; O86 7.71 1.89 15.75; O87 6.61 -0.63 14.77; F100 9.49 0.29 14.96; F101 8.12 -0.68 17.14"}, {"state": "the surface with 1 NMe₂ on its Al atom and 1 F fewer", "formula": "Al₃₆C₂H₁₂NO₅₃F₇", "other_starts_relaxed_by_dft_lie_higher_by_eV": [0.42, 0.42, 0.78, 0.8], "bonded_neighbours_Å": {"Al84": "F100 1.64, O87 1.78, O78 1.83, N103 1.90"}, "bonds_that_tie_it_to_the_surface_Å": {"Al84": [1.78, 1.83]}, "ligands'_bonds_to_metal_atoms_Å": ["NMe₂: N103–Al73 1.99, N103–Al84 1.90"], "rise_from_its_starting_place_Å": 0.38, "bader_charges_e": {"Al84": 2.57, "N103": -1.55, "sum over the ligands": -0.78}, "gap_eV": {"r²SCAN+rVV10": 4.58, "HSE06-D3(BJ)": 5.63}, "band_edges_from_the_vacuum_eV": {"r²SCAN+rVV10": {"highest_filled": -7.97, "lowest_empty": -3.39}, "HSE06-D3(BJ)": {"highest_filled": -8.83, "lowest_empty": -3.2}}, "dipole_e_Å": -1.02, "positions_Å": "Al73 2.91 -2.31 14.81; O78 6.24 -3.27 14.97; Al84 5.79 -1.92 16.11; O87 6.34 -0.86 14.79; F100 6.62 -1.72 17.51; N103 3.93 -2.05 16.50; C104 3.78 -3.17 17.48; C105 3.55 -0.79 17.23; H106 4.21 -4.10 17.10; H107 2.73 -3.34 17.70; H108 4.30 -2.92 18.41; H109 3.78 0.09 16.64; H110 2.48 -0.79 17.45; H111 4.10 -0.75 18.18"}, {"state": "HNMe₂", "formula": "C₂H₇N", "bonded_neighbours_Å": {"H1": "N2 1.01"}, "bader_charges_e": {"H1": 0.34, "N2": -1.03}}, {"state": "HF", "formula": "HF", "bonded_neighbours_Å": {"H1": "F2 0.92"}, "bader_charges_e": {"H1": 0.72, "F2": -0.72}}, {"state": "the surface without its Al atom and 3 F", "formula": "Al₃₅H₆O₅₃F₅", "other_starts_relaxed_by_dft_lie_higher_by_eV": [0.28, 0.71], "bonded_neighbours_Å": {"O84": "Al82 1.69, Al75 1.70", "Al82": "O74 1.68, O84 1.69, O53 1.78, O85 1.92", "Al72": "O74 1.68, O78 1.76, O70 1.80, O59 1.88", "O85": "Al60 1.76, Al51 1.79, Al82 1.92", "Al63": "O77 1.72, O52 1.79, O66 1.80, O48 1.81", "Al60": "O67 1.76, O85 1.76, O47 1.77, O48 1.79", "Al62": "O80 1.75, O67 1.79, O53 1.79, O69 1.83", "Al51": "O85 1.79, O38 1.80, O64 1.82, O59 1.85"}, "gap_eV": {"r²SCAN+rVV10": 4.07, "HSE06-D3(BJ)": 5.1}, "dipole_e_Å": -1.22, "positions_Å": "Al51 5.98 -0.50 11.75; Al60 8.16 1.92 12.06; Al62 6.11 3.45 13.72; Al63 11.06 1.40 13.57; Al72 7.09 -2.19 13.90; Al82 6.81 0.66 14.44; O84 8.17 1.27 15.23; O85 7.17 0.56 12.56"}, {"state": "AlF₂(NMe₂)", "formula": "AlC₂H₆NF₂", "bonded_neighbours_Å": {"Al1": "F2 1.64, F3 1.64, N4 1.75"}, "bader_charges_e": {"Al1": 2.54, "F2": -0.88, "F3": -0.88, "N4": -1.55}, "homo_lumo_gap_eV": {"r²SCAN+rVV10": 4.54, "HSE06-D3(BJ)": 5.19}, "positions_Å": "Al1 7.34 8.30 8.03; F2 6.17 8.47 9.17; F3 6.91 8.30 6.44; N4 9.01 8.14 8.49; C5 10.10 7.99 7.54; C6 9.47 8.13 9.87; H7 9.72 8.00 6.52; H8 10.64 7.04 7.70; H9 10.83 8.80 7.64; H10 10.18 8.95 10.06; H11 9.99 7.19 10.11; H12 8.63 8.24 10.56"}, {"state": "AlF₃", "formula": "AlF₃", "bonded_neighbours_Å": {"Al1": "F4 1.63, F3 1.63, F2 1.63"}, "bader_charges_e": {"Al1": 2.6, "F4": -0.87}}, {"state": "(AlF₂(NMe₂))₂", "formula": "Al₂C₄H₁₂N₂F₄", "bonded_neighbours_Å": {"Al1": "F3 1.65, F2 1.65, N16 1.93, N4 1.93", "Al13": "F15 1.65, F14 1.65, N4 1.93, N16 1.93"}, "bader_charges_e": {"Al1": 2.56, "Al13": 2.56, "F15": -0.88, "N16": -1.57}}, {"state": "Ga(NMe₂)₃", "formula": "GaC₆H₁₈N₃", "bonded_neighbours_Å": {"Ga1": "N11 1.81, N20 1.81, N2 1.81"}, "bader_charges_e": {"Ga1": 1.65, "N20": -1.27}}, {"state": "GaF(NMe₂)₂", "formula": "GaC₄H₁₂N₂F", "bonded_neighbours_Å": {"Ga1": "F2 1.76, N3 1.79, N12 1.79"}, "bader_charges_e": {"Ga1": 1.75, "F2": -0.75, "N12": -1.28}}]}, "run_times": ["r²SCAN+rVV10 relaxation in our DFT code, with the learned potential PET-MAD choosing the steps, 12 runs (99 to 111 atoms): 34 to 123 s each on 16 vCPUs (AMD EPYC, AMD EPYC 9755, Intel Xeon, Intel Xeon 6975P-C).", "r²SCAN+rVV10 single point in our DFT code, with a search for lower electronic states, 12 runs (99 to 111 atoms): 38 to 116 s each on 16 vCPUs (AMD EPYC, AMD EPYC 9755, Intel Xeon).", "search for low forms with the learned potential PET-MAD and D3(BJ), 5 runs (99 to 111 atoms): 2,087 to 3,803 s each on 16 vCPUs (AMD EPYC).", "search for low forms with the learned potential PET-MAD and D3(BJ) (103 atoms): 2,153 s on 32 vCPUs (Intel Xeon).", "rev-vdW-DF2 single point in our DFT code, with a search for lower electronic states, 4 runs (99 to 111 atoms): 43 to 80 s each on 16 vCPUs (AMD EPYC, AMD EPYC 9755, Intel Xeon).", "RPBE single point in our DFT code, with a search for lower electronic states, 4 runs (99 to 111 atoms): 21 to 47 s each on 16 vCPUs (AMD EPYC, AMD EPYC 9755).", "HSE06-D3(BJ) single point in our DFT code, with a search for lower electronic states, 2 runs (99 to 103 atoms): 13 to 14 s each on one H200.", "ωB97M-V single point in our DFT code, with a search for lower electronic states, 2 runs (99 to 103 atoms): 22 to 26 s each on one H200.", "HSE06-D3(BJ) single point in our DFT code, with a search for lower electronic states (111 atoms): 22 s on one H100.", "ωB97M-V single point in our DFT code, with a search for lower electronic states (111 atoms): 23 s on one H100.", "search for a molecule's low forms with the learned potential OrbMol-v2, 7 runs (2 to 28 atoms): 16 to 105 s each on 8 vCPUs (AMD EPYC, Intel Xeon).", "r²SCAN+rVV10 relaxation of a molecule in our DFT code, with the learned potential OrbMol-v2 choosing the steps, 7 runs (2 to 28 atoms): 12 to 39 s each on 16 vCPUs (AMD EPYC).", "r²SCAN+rVV10 single point of a molecule in our DFT code, with a search for lower electronic states, 4 runs (2 to 12 atoms): 29 to 39 s each on 8 vCPUs (AMD EPYC).", "rev-vdW-DF2 single point of a molecule in our DFT code, with a search for lower electronic states, 4 runs (2 to 12 atoms): 18 to 26 s each on 8 vCPUs (AMD EPYC).", "RPBE single point of a molecule in our DFT code, with a search for lower electronic states, 4 runs (2 to 12 atoms): 9 to 16 s each on 8 vCPUs (AMD EPYC).", "HSE06-D3(BJ) single point of a molecule in our DFT code, with a search for lower electronic states, 3 runs (2 to 10 atoms): 19 to 29 s each on 8 vCPUs (AMD EPYC).", "ωB97M-V single point of a molecule in our DFT code, with a search for lower electronic states, 3 runs (2 to 10 atoms): 63 to 83 s each on 8 vCPUs (AMD EPYC).", "HSE06-D3(BJ) single point of a molecule in our DFT code, with a search for lower electronic states, 4 runs (12 to 28 atoms): 10 to 15 s each on one H200.", "ωB97M-V single point of a molecule in our DFT code, with a search for lower electronic states, 3 runs (12 to 28 atoms): 15 to 29 s each on one H200.", "HSE06-D3(BJ) single point in our DFT code, with a search for lower electronic states (99 atoms): 328 s on 16 vCPUs (Intel Xeon).", "ωB97M-V single point in our DFT code, with a search for lower electronic states (99 atoms): 531 s on 16 vCPUs (Intel Xeon).", "r²SCAN+rVV10 single point of a molecule in our DFT code, with a search for lower electronic states, 3 runs (20 to 28 atoms): 35 to 44 s each on 16 vCPUs (AMD EPYC).", "rev-vdW-DF2 single point of a molecule in our DFT code, with a search for lower electronic states, 3 runs (20 to 28 atoms): 24 to 39 s each on 16 vCPUs (AMD EPYC, Intel Xeon).", "RPBE single point of a molecule in our DFT code, with a search for lower electronic states, 3 runs (20 to 28 atoms): 14 to 16 s each on 16 vCPUs (AMD EPYC).", "ωB97M-V single point of a molecule in our DFT code, with a search for lower electronic states (24 atoms): 20 s on one H100."]}